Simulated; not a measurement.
{"formula": "Sr5(PO4)3F", "space_group": "P6_3/m", "property": "Seebeck coefficient against doping and temperature", "of": {"carriers": "electrons"}, "method": {"name": "Boltzmann equation at a constant relaxation time, on r²SCAN's bands with spin–orbit coupling", "program": "The DFT code and BoltzTraP2 26.3.1", "known_error": "In our only tests with gaps over 1 eV in r²SCAN, on three oxides and TiCoSb, whose gaps reach 2.2 eV, it fell short of all 14 measured coefficients, typically by a third. Our checks add no k-points between the lines that a note describes, so a value can occasionally be off by several times what they show, above all where many bands cross near an edge, as in a supercell."}, "notes": ["Each mass is that of one parabolic band with as many electrons and the same conductivity or Seebeck coefficient.", "The values without an axis are for grains of all orientations side by side.", "While one sign of carrier conducts, the coefficient depends on how the relaxation time changes with energy, and not on its length. The second set of values has scattering in proportion to the density of states, which in doped crystals missed measurements by more, nearly always falling short, and sometimes had the wrong sign.", "The highest power factor is sought among the dopings of 10¹⁷ to 10²¹ per cm³ that give the coefficient the carriers' own sign, and leave the Fermi level within 0.5 eV of the gap.", "Doping only moves the Fermi level in the static crystal's bands, which is crude at 10²¹ per cm³. Phonon drag and polarons are left out, and whether the crystal can be so doped or so heated isn't calculated.", "The remaining notes are on the crystal's structure and ground state.", "The gap in r²SCAN is typically 20 to 30% too narrow, by our tests."], "caution": "Some of these results are doubtful; see the notes after them.", "values": {"net_doping_per_cm3": [1e+18, 1e+19, 1e+20, 1e+21], "seebeck_coefficient_microvolt_per_K": {"300 K": [-402, -211, -67, null], "600 K": [-491, -296, -122, null], "900 K": [-545, -348, -164, null]}, "seebeck_coefficient_with_scattering_by_density_of_states_microvolt_per_K": {"300 K": [-357, -170, -43, null], "600 K": [-444, -250, -85, null], "900 K": [-495, -299, -120, null]}, "seebeck_coefficient_by_axis_microvolt_per_K": {"a": {"300 K": [-401, -211, -67, null], "600 K": [-491, -296, -122, null], "900 K": [-544, -347, -163, null]}, "c": {"300 K": [-402, -212, -67, null], "600 K": [-492, -296, -123, null], "900 K": [-546, -349, -166, null]}}, "conductivity_over_relaxation_time_1e18_per_ohm_m_s": {"300 K": [0.057, 0.56, 5.4, null], "600 K": [0.055, 0.55, 5.3, null], "900 K": [0.053, 0.53, 5.1, null]}, "conductivity_over_relaxation_time_by_axis_1e18_per_ohm_m_s": {"a": {"300 K": [0.056, 0.56, 5.4, null], "600 K": [0.055, 0.54, 5.2, null], "900 K": [0.053, 0.53, 5.1, null]}, "c": {"300 K": [0.057, 0.57, 5.5, null], "600 K": [0.056, 0.56, 5.4, null], "900 K": [0.054, 0.54, 5.3, null]}}, "fermi_level_above_the_conduction_band_bottom_eV": {"300 K": [-0.05, 0.01, 0.15, null], "600 K": [-0.17, -0.04, 0.14, null], "900 K": [-0.3, -0.11, 0.11, null]}, "conductivity_mass_in_electron_masses": {"300 K": [0.5, 0.5, 0.52, null], "600 K": [0.51, 0.51, 0.53, null], "900 K": [0.53, 0.53, 0.55, null]}, "seebeck_mass_in_electron_masses": {"300 K": [0.49, 0.49, 0.49, null], "600 K": [0.49, 0.49, 0.5, null], "900 K": [0.5, 0.5, 0.5, null]}, "highest_power_factor_over_relaxation_time_1e10_W_per_m_K2_s": {"300 K": 2.9, "600 K": 7.9, "900 K": 14}, "doping_at_that_power_factor_per_cm3": {"300 K": 3e+19, "600 K": 8e+19, "900 K": 1e+20}, "seebeck_coefficient_at_that_power_factor_microvolt_per_K": {"300 K": -131, "600 K": -134, "900 K": -138}, "gap_of_these_bands_eV": 6.06}, "structure": {"cell": {"a": 9.725, "c": 7.299}, "sites": [["Sr", "4f", "1/3", "2/3", -0.0003], ["Sr", "6h", 0.0143, 0.2545, 0.25], ["P", "6h", 0.4001, 0.3679, 0.25], ["O", "6h", 0.1494, 0.6688, 0.25], ["O", "6h", 0.5362, 0.1197, 0.25], ["O", "12i", 0.0845, 0.3448, 0.5789], ["F", "2a", 0, 0, 0.25]], "relaxed_in": "r²SCAN", "starting_structure": "a measured one from the Crystallography Open Database"}, "ground_state": {"method": "r²SCAN", "program": "dft", "energy_above_hull_meV_per_atom": 0, "magnetic_order": "none"}, "notes_on_the_results": {"notes": ["The bands have a gap of 6.06 eV, against a gap of 6.06 eV without spin–orbit coupling.", "Within 0.3 eV of their bottom, the conduction bands have minima at Γ (one valley).", "The sums count the calculated bands' states within 1.2 eV of the band edges, with BoltzTraP2's limit on the Fermi function's argument (fd._FD_XMAX) set to 60. For the second set, our script finds the mean squared velocity at each energy in bins of 0.005 meV, on up to eight randomly shifted k-meshes.", "BoltzTraP2 interpolated the bands from 116 k-points that symmetry leaves distinct, and misses further points near the edges by about 1 meV. The crystal's lattice planes lie up to 8.4 Å apart, so each k-point near a band edge was put on a line of 16 across the zone, at right angles to those planes. As a check, the sums were repeated with lines of half as many, with other random shifts. That changes the given tables of Seebeck coefficients and conductivities by 1% or less, with a coefficient's size taken as at least 86 μV/K and at most 500.", "A null Seebeck coefficient at one doping is where the Fermi level would lie over 0.5 eV beyond the gap, which wasn't calculated."]}, "run_times": {"this_property": ["r²SCAN+SOC single point with band energies, 3 runs (42 atoms, 36 k-points): from 29 s (bands at 3 k-points) to 82 s (bands at 39 k-points) on 16 vCPUs (AMD EPYC), summing to 2.6 min.", "r²SCAN+SOC single point with band energies (42 atoms, 36 k-points, bands at 92 k-points): 4.2 min on 16 vCPUs (Intel Xeon).", "BoltzTraP2, band interpolation and Boltzmann transport, 2 runs (42 atoms, 22 bands): 23 s (116 irreducible k-points) and 26 s (60 irreducible k-points) on 4 vCPUs (AMD EPYC).", "BoltzTraP2, band interpolation and search for valleys (42 atoms, 22 bands, 30 irreducible k-points): 2 s on 4 vCPUs (AMD EPYC).", "Together these used 1.9 vCPU-hours."]}}